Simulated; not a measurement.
{"formula": "SrBi2Ta2O9", "space_group": "Cmc2_1", "property": "point defect", "of": {"defect": "N on O's site", "site": ["O", "8b", 0.1567, 0.317, 0.4772]}, "method": {"name": "r²SCAN supercell at one k-point, searched from several starting structures in PBEsol, corrected for its size, and set against HSE06's band edges, with the energies of the states that are stable or nearly so from a larger supercell of 252 atoms", "program": "VASP 6.6.1, with our DFT code for the band edges and the permittivity, and pydefect 0.10.1 for the correction", "known_error": "Twenty-four acceptors' levels were 0.26 eV from measured ones on average, and mostly too deep; formation energies were 0.5 eV off for Schottky and Frenkel pairs, nearly all in halides, and a like calculation of neutral oxygen vacancies was 0.8 eV off; those tests had no larger supercell, with which 21 acceptors' error fell from 0.22 to 0.16 eV."}, "structure": {"cell": {"a": 25.136, "b": 5.553, "c": 5.558}, "sites": [["Sr", "4a", 0, 0.2479, 0], ["Bi", "8b", 0.1999, 0.2819, 0.0865], ["Ta", "8b", 0.0833, 0.2521, 0.4971], ["O", "4a", 0, 0.2068, 0.4828], ["O", "8b", 0.0675, 0.491, 0.7453], ["O", "8b", 0.0836, 0.0132, 0.2252], ["O", "8b", 0.1567, 0.317, 0.4772], ["O", "8b", 0.2502, 0.0203, 0.2954]], "relaxed_in": "r²SCAN", "starting_structure": "a measured one from the Crystallography Open Database"}, "values": {"host_band_gap_eV": 3.75, "stable_charges": [3, -1], "further_charges_may_be_stable": true, "transition_levels": [{"charges": "+3/-1", "above_valence_band_eV": 1.86, "below_conduction_band_eV": 1.89}], "formation_energy_with_fermi_level_at_valence_band_top_eV": {"+3": -2.18, "+2": 0.02, "+1": 2.13, "0": 3.79, "-1": 5.27}, "formation_energy_with_fermi_level_in_mid_gap_eV": 3.39, "growth_for_these_energies": {"favours_the_defect": "most", "chemical_potentials_from_elements_at_0_K_eV": {"N": -1.03, "O": -2.25}, "in_equilibrium_with": ["elemental Bi", "N₂ gas at 1000 K and 1 bar", "solid SrTa₂O₆ from the Materials Project"]}, "unpaired_electrons": {"+3": 2, "-1": 0}, "capture_of_a_carrier": {"charge_before": 0, "captures": "electron", "zero_phonon_line_eV": 2.28, "relaxation_energy_eV": 1.16, "mean_phonon_energy_meV": 50, "huang_rhys_factor": 23.2, "classical_barrier_to_nonradiative_capture_eV": 0.27, "emission_peak_if_radiative_eV": 1.11, "emission_width_at_300_K_eV": 0.66}}, "ground_state": {"method": "r²SCAN", "program": "our DFT code", "energy_above_hull_meV_per_atom": 0, "magnetic_order": "none"}, "notes_on_the_results": {"notes": ["Charges from +3 to −1 were calculated, in a supercell of 112 atoms whose images lie 11.1 Å apart. There, at one mean-value k-point, away from Γ, VASP relaxed 100 defect structures with PBEsol, and then, with r²SCAN, the best at each charge that the defect held. A relaxation stops, often at its first step in the second functional, once it is predicted to gain under 4 meV more in the first or 8 meV in the second, and that gain is counted. One that runs out of steps may have up to 50 meV left. The size correction (after Kumagai and Oba) uses a static permittivity of 66 to 86 by axis. Each of three sites of O had its own search through the charges. The numbers here are for the site O4, on which the defect costs least in r²SCAN, to within 0.05 eV, at a charge of +3. Of the five sites that O has, only three were calculated.", "Aligned by the mean electrostatic potential, HSE06's valence-band top lies 0.57 eV below r²SCAN's, and its conduction-band bottom 0.24 eV above r²SCAN's, whose gap is 2.93 eV with the supercell's settings. These values leave out spin–orbit coupling, which narrows the ground state's gap by 0.02 eV. Unless it is said below, a deep level stays put while those edges move, so its depth changes by that edge's shift.", "With r²SCAN, VASP also relaxed the states that are stable or nearly so in a larger supercell, of 252 atoms whose images lie 15.1 Å apart, and corrected them likewise. That changed their energies by −0.11 eV at +3, −0.05 eV at +2, −0.05 eV at +1, 0.00 eV at 0 and −0.01 eV at −1. The results include those changes, while the structures, the relaxation that follows a capture and any other state's energy are the first cell's. Counting from the valence-band top, the first cell alone gave (+3/−1) at 1.84 eV.", "The level (+3/−1) takes more than one electron at once (negative U), and there the charge +2 lies 0.33 eV higher, +1 lies 0.59 eV higher and 0 lies 0.39 eV higher.", "At a charge of −1, it has 1 Ta at 1.88 Å, where O had 1 Ta at 1.88 Å. At a charge of +3, with two unpaired electrons and 87% of the atoms' spin on one N and one O, it has 1 O at 1.26 Å, where O had 1 Ta at 1.88 Å, and lies 0.3 Å off the site, and one O atom has moved 1.6 Å towards the defect's site.", "At a charge of +1 it or the atoms near it can rearrange, but the best such structure that was found misses being stable by 0.59 eV where it comes nearest: it has 1 O at 1.38 Å and 1 Ta at 1.87 Å, where O had 1 Ta at 1.88 Å, and lies 0.4 Å off the site, and one O atom has moved 1.4 Å towards the defect's site.", "At a charge of 0 the defect can capture an electron from the conduction-band bottom, which frees 2.28 eV. The atoms then move, by 3.6 amu^½ Å in mass-weighted distance, and give 1.16 eV to phonons, so the emission peaks at 1.11 eV. Of that relaxation, 0.30 eV is the correction for the cell's size, mostly for the ions' polarisation beyond it. The motion and its forces are only those within the cell. By the forces that set off that motion, the phonons' mean energy is 50 meV, and so the Huang–Rhys factor is 23. That makes the band 0.57 eV wide at half its height in the cold, and 0.66 eV at 300 K. The two states' parabolas cross 0.27 eV up, which is the classical barrier to capture without light. Any error in HSE06's gap passes into these energies. This capture is at the level (0/−1), 1.48 eV above the valence-band top and 2.28 eV below the conduction-band bottom. That isn't among the levels above, since the state at a charge of 0 misses being stable by 0.39 eV where it comes nearest. In that state, with one unpaired electron and 71% of the atoms' spin on one N, it has 1 Ta at 2.04 Å and 2 Bi at 2.41 Å, where O had 1 Ta at 1.88 Å and 2 Bi at 2.44 to 2.55 Å. Stiff modes rule the phonons' mean energy, so the Huang–Rhys factor is a lower bound. In our tests in GaN, this method's emission peaks were 0.15 to 0.9 eV too low.", "The levels on the other sites are only for information, and are from r²SCAN's energies in the first supercell, counted from HSE06's valence-band top. On O3 it costs as much in mid-gap, and has (+3/+2) at 0.90 eV; (+2/−1) at 1.66 eV. On O1 it costs 0.46 eV more in mid-gap, and has (+3/+2) at 1.00 eV; (+2/0) at 1.51 eV; (0/−1) at 1.74 eV.", "N₂ and O₂ are taken as no richer than at 1000 K and 1 bar, and all else is at 0 K. With the Fermi level less than 0.73 eV above the valence-band top its energy is below zero, so it would form until it had pushed the Fermi level back.", "No charge more positive than +3 was calculated, though it may reach one, so a level may be missing, and the formation energy too high. Each charge's spin was chosen in PBEsol, at a k-point that splits degenerate levels, so a higher one may be the true one. Only the nearest neighbours are listed, so longer bonds may be left out. An element's sites are numbered in the order in which the structure lists them. In such a compound of Bi and Ta, HSE06's gap may be too wide as well as too narrow, and the levels' depths err with it. The edges' error also passes into the formation energies of charged states, and of those with a shallow or localised carrier.", "The remaining notes are on the crystal's structure and ground state.", "Without spin–orbit coupling, a wide gap in r²SCAN of an oxide of Bi is typically within about 10% of the measured edge of absorption."]}, "run_times": {"this_property": ["Our DFT code, r²SCAN single point (28 atoms, 36 k-points): 13 s on 4 vCPUs (AMD EPYC).", "Our DFT code, HSE06 single point with band energies (28 atoms, 36 k-points, bands at 3 k-points): 3.7 min on 16 vCPUs (AMD EPYC).", "Our DFT code, r²SCAN single point with band energies (28 atoms, 72 k-points, bands at 4 k-points): 10 s on 16 vCPUs (AMD EPYC).", "Our DFT code, r²SCAN DFPT Γ-point phonons, permittivity and Born charges with their ground state (28 atoms, 48 k-points, further k-points of its own for the field's response): 2.9 min on 16 vCPUs (AMD EPYC).", "pydefect, finite-size charge corrections, 107 runs: 1 to 4 s each on 4 vCPUs, summing to 4.3 min.", "Its runs, timed or not, include those on the perfect crystal, and any on an element, but not those behind its hull of competing phases."]}}